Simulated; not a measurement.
{"material": "amorphous Sm₀.₇Ba₀.₃O₁.₃₅ on GaN", "family": "amorphous insulators on GaN and silicon carbide", "design": {"channel": "GaN", "host": "Sm", "guest": "Ba", "share": 0.3, "nitrogen": 0}, "what": "one cell of amorphous Sm₀.₇Ba₀.₃O₁.₃₅", "formula": "Ba12Sm28O54", "method": "Quenched from the melt with the learned potential PET-MAD, which also gave the vibrations, and relaxed with its cell in r²SCAN (our DFT code). The gap with vibrations is from one snapshot, so its difference from the gap at rest is noisy. A gap is at Γ. It passes over one filled level for every 20 anions, and up to as many empty ones that are spread over fewer than ten atoms. The optical permittivity is from r²SCAN in VASP.", "check_against_measurements": {"summary": "Barriers for holes were compared with 18 photoemission values from three groups, mostly of simple oxides on GaN. A change of insulator within one group's values was 0.63 eV off, against 1.03 eV for predicting no change, but among the metal oxides alone it was hardly better than predicting no change. Barriers for electrons failed the same check (1.6 eV off, no better than no change), and oxynitrides, the interface's own dipole and the other properties are unchecked.", "properties": {"barrier for holes": {"bar": "missed, with an error in a change of 0.63 eV, where 0.5 was allowed and predicting no change gives 1.03", "least_change_taken_as_resolved": "0.65 eV"}}, "failed": {"barrier for electrons": "an error in a change of 1.63 eV, against a bar of 0.50 and 1.60 for predicting no change"}}, "known_limit": "Against 12 measured cases on GaN and SiC, ten of this method's conduction edges were within about 0.8 eV, as often high as low. MgO's was about 3 eV too low, and that of an oxide of Al and Ti 1.5 eV too high. So a change in the barrier for electrons between insulators was no better than predicting none. Where our DFT code holds a lanthanide's 4f shell in the core, it uses pslibrary's PAW files with an added f projector. That projector was set by agreement with VASP, so a repeat in VASP isn't wholly independent.", "caveats": ["The learned potential treated Sm as Y. DFT has Sm with its 4f shell in the core, so the edges leave out any 4f levels.", "By our own rule, a cell is partly crystallised if its cations' strongest Bragg peak is over half a perfect crystal's. Glassy ones have 0.15 to 0.4 of it, and some lie between.", "The hybrid's gaps of these glasses can miss those of real films by about 2 eV either way. Silica's is 9.9 eV against a measured 8.9 (Afanas'ev and Stesmans, 2000), and MgO's barriers on GaN are 2.3 eV for holes and 0.1 for electrons, against a measured 1.2 and 2.8 (Supardan and colleagues, 2019)."], "quench_ps": 13.8, "partly_crystallised": false, "density_g_cm3": 5.944, "optical_permittivity_zz": 3.572, "gap_ev": {"r2scan": 2.966, "hse06": 3.88, "dielectric_dependent_pbe0": 4.851, "dielectric_dependent_pbe0_with_vibrations": 4.729}, "cations": {"Ba": {"anions_around": 5.333, "median_bond_angstrom": 2.725}, "Sm": {"anions_around": 5.607, "median_bond_angstrom": 2.324}}, "largest_force_left_ev_angstrom": 0.023, "structure_from_learned_potential": {"lattice_angstrom": [[12.13, 0.0, 0.0], [0.0, 12.13, 0.0], [0.0, 0.0, 12.13]], "sites_fractional": [["O", 0.3101, 0.5778, 0.1753], ["Sm", 0.3394, 0.7563, 0.1428], ["Sm", 0.2798, 0.0375, 0.5066], ["O", 0.0858, 0.4721, 0.3226], ["Sm", 0.5662, 0.304, 0.7625], ["Sm", 0.445, 0.312, 0.4973], ["O", 0.7683, 0.532, 0.9843], ["O", 0.702, 0.3925, 0.6891], ["O", 0.8295, 0.2521, 0.9091], ["O", 0.5934, 0.3701, 0.9327], ["Ba", 0.9997, 0.9165, 0.0804], ["O", 0.0568, 0.564, 0.5677], ["Sm", 0.1954, 0.4707, 0.4755], ["O", 0.8448, 0.6346, 0.4484], ["Sm", 0.3927, 0.0446, 0.2318], ["Ba", 0.0828, 0.4728, 0.8076], ["Ba", 0.1968, 0.8012, 0.8538], ["O", 0.5631, 0.999, 0.2949], ["Sm", 0.9413, 0.4748, 0.4319], ["O", 0.3724, 0.7057, 0.9406], ["Sm", 0.2993, 0.2999, 0.7503], ["Ba", 0.6337, 0.8161, 0.6825], ["O", 0.7181, 0.2517, 0.1621], ["O", 0.1146, 0.2621, 0.8035], ["O", 0.0834, 0.0068, 0.9032], ["Sm", 0.6756, 0.5649, 0.4842], ["O", 0.4252, 0.2005, 0.8449], ["O", 0.1627, 0.7711, 0.1759], ["Sm", 0.4433, 0.0477, 0.732], ["O", 0.5614, 0.7005, 0.4259], ["Ba", 0.5726, 0.5945, 0.035], ["O", 0.5629, 0.1633, 0.6424], ["O", 0.0344, 0.7731, 0.4415], ["O", 0.8342, 0.8445, 0.6726], ["O", 0.9557, 0.1001, 0.6965], ["O", 0.3948, 0.1431, 0.4191], ["O", 0.4626, 0.9394, 0.5666], ["O", 0.9725, 0.7869, 0.93], ["Sm", 0.157, 0.7213, 0.5681], ["Sm", 0.5693, 0.0688, 0.4705], ["Ba", 0.7781, 0.0491, 0.2663], ["Ba", 0.2653, 0.0919, 0.9594], ["O", 0.9007, 0.5887, 0.793], ["O", 0.8606, 0.0116, 0.93], ["O", 0.5783, 0.9551, 0.8402], ["Sm", 0.7263, 0.534, 0.7904], ["O", 0.5332, 0.4578, 0.1954], ["Sm", 0.9204, 0.6302, 0.99], ["Sm", 0.58, 0.8197, 0.2778], ["O", 0.5719, 0.6312, 0.8189], ["O", 0.3886, 0.8122, 0.3076], ["O", 0.7501, 0.0486, 0.4663], ["O", 0.1141, 0.1021, 0.4837], ["O", 0.7266, 0.6322, 0.6398], ["O", 0.3473, 0.9407, 0.8421], ["Sm", 0.9417, 0.9061, 0.8019], ["Ba", 0.3976, 0.3642, 0.0499], ["O", 0.2945, 0.6192, 0.4499], ["O", 0.5992, 0.2384, 0.4208], ["O", 0.2345, 0.0218, 0.304], ["Ba", 0.1886, 0.229, 0.3083], ["O", 0.9749, 0.9281, 0.2912], ["O", 0.7528, 0.8383, 0.2547], ["O", 0.3669, 0.9401, 0.0799], ["Sm", 0.4672, 0.8615, 0.9475], ["Ba", 0.941, 0.9685, 0.5186], ["Sm", 0.7461, 0.3557, 0.0191], ["O", 0.4425, 0.3917, 0.6727], ["Sm", 0.9739, 0.1539, 0.8623], ["O", 0.225, 0.3397, 0.5898], ["O", 0.7727, 0.4233, 0.3987], ["O", 0.068, 0.5368, 0.0115], ["Sm", 0.119, 0.5859, 0.1761], ["O", 0.9822, 0.3279, 0.5249], ["Sm", 0.4001, 0.5864, 0.7858], ["O", 0.3004, 0.4524, 0.8541], ["Sm", 0.3987, 0.7709, 0.4897], ["O", 0.288, 0.1256, 0.6638], ["O", 0.055, 0.7931, 0.694], ["O", 0.3178, 0.6965, 0.6717], ["O", 0.5386, 0.4556, 0.4323], ["Sm", 0.8953, 0.7546, 0.3152], ["Sm", 0.1476, 0.8696, 0.3288], ["Sm", 0.6437, 0.3523, 0.2975], ["Ba", 0.7822, 0.2472, 0.5624], ["O", 0.9489, 0.665, 0.1717], ["Ba", 0.6855, 0.0906, 0.9554], ["O", 0.3257, 0.3879, 0.376], ["O", 0.3315, 0.1917, 0.1475], ["O", 0.2412, 0.8617, 0.4908], ["Sm", 0.9044, 0.681, 0.6311], ["Sm", 0.4151, 0.5331, 0.3221], ["O", 0.5298, 0.7774, 0.1118], ["Sm", 0.0884, 0.2141, 0.6157]]}, "structure_after_r2scan": {"lattice_angstrom": [[12.569, 0.219, -0.263], [0.219, 12.361, 0.119], [-0.263, 0.119, 12.098]], "sites_fractional": [["O", 0.3097, 0.5713, 0.1768], ["Sm", 0.3329, 0.7551, 0.1423], ["Sm", 0.2798, 0.0396, 0.5033], ["O", 0.0917, 0.4565, 0.333], ["Sm", 0.587, 0.3038, 0.7561], ["Sm", 0.4642, 0.2961, 0.4908], ["O", 0.7807, 0.5276, 0.9895], ["O", 0.6888, 0.4201, 0.655], ["O", 0.7763, 0.2477, 0.8664], ["O", 0.596, 0.4189, 0.9033], ["Ba", 0.9994, 0.9165, 0.079], ["O", 0.061, 0.5659, 0.5735], ["Sm", 0.2073, 0.4744, 0.4828], ["O", 0.8449, 0.623, 0.4541], ["Sm", 0.384, 0.0372, 0.2274], ["Ba", 0.0898, 0.4664, 0.7963], ["Ba", 0.195, 0.8174, 0.8613], ["O", 0.5607, 0.9915, 0.2868], ["Sm", 0.9467, 0.4643, 0.4421], ["O", 0.3639, 0.7062, 0.9426], ["Sm", 0.319, 0.3079, 0.7546], ["Ba", 0.6399, 0.8244, 0.6883], ["O", 0.7157, 0.2414, 0.1421], ["O", 0.1059, 0.255, 0.8264], ["O", 0.08, 0.0119, 0.9084], ["Sm", 0.6801, 0.5426, 0.4975], ["O", 0.4573, 0.2002, 0.8424], ["O", 0.1583, 0.7693, 0.1791], ["Sm", 0.4518, 0.0512, 0.7303], ["O", 0.5445, 0.6735, 0.4206], ["Ba", 0.5968, 0.5982, 0.046], ["O", 0.5666, 0.1662, 0.6263], ["O", 0.0294, 0.779, 0.4479], ["O", 0.8342, 0.8511, 0.6649], ["O", 0.9514, 0.0986, 0.7012], ["O", 0.3978, 0.1361, 0.4111], ["O", 0.4698, 0.9351, 0.5671], ["O", 0.9738, 0.7874, 0.931], ["Sm", 0.156, 0.7232, 0.577], ["Sm", 0.577, 0.0559, 0.4646], ["Ba", 0.7687, 0.0372, 0.2603], ["Ba", 0.2581, 0.1, 0.9456], ["O", 0.901, 0.5799, 0.7924], ["O", 0.8593, 0.018, 0.9382], ["O", 0.5792, 0.9541, 0.8448], ["Sm", 0.7205, 0.5428, 0.7908], ["O", 0.5334, 0.4595, 0.1861], ["Sm", 0.9303, 0.6237, 0.9865], ["Sm", 0.5755, 0.8102, 0.2848], ["O", 0.5768, 0.6647, 0.8321], ["O", 0.3847, 0.8249, 0.308], ["O", 0.7579, 0.0433, 0.4616], ["O", 0.1134, 0.1064, 0.4881], ["O", 0.7248, 0.6478, 0.6421], ["O", 0.3474, 0.9449, 0.8329], ["Sm", 0.9385, 0.9127, 0.7995], ["Ba", 0.3746, 0.3908, 0.063], ["O", 0.2937, 0.6243, 0.4446], ["O", 0.6073, 0.222, 0.3999], ["O", 0.2266, 0.0273, 0.3033], ["Ba", 0.2003, 0.2392, 0.3001], ["O", 0.9628, 0.9282, 0.2875], ["O", 0.7454, 0.8295, 0.2558], ["O", 0.3543, 0.9349, 0.0708], ["Sm", 0.4669, 0.8558, 0.9445], ["Ba", 0.9471, 0.9722, 0.5158], ["Sm", 0.7373, 0.3546, 0.0019], ["O", 0.4455, 0.3819, 0.6623], ["Sm", 0.9577, 0.1596, 0.8664], ["O", 0.1972, 0.3608, 0.624], ["O", 0.7801, 0.4091, 0.3983], ["O", 0.0784, 0.5276, 0.0181], ["Sm", 0.1233, 0.5804, 0.1868], ["O", 0.9649, 0.3245, 0.5557], ["Sm", 0.4078, 0.5958, 0.8028], ["O", 0.3085, 0.4565, 0.8609], ["Sm", 0.3971, 0.7684, 0.4969], ["O", 0.292, 0.1389, 0.6633], ["O", 0.0565, 0.7999, 0.701], ["O", 0.324, 0.6967, 0.6733], ["O", 0.5511, 0.4365, 0.4231], ["Sm", 0.8938, 0.748, 0.3169], ["Sm", 0.1404, 0.8747, 0.3284], ["Sm", 0.6513, 0.3462, 0.2861], ["Ba", 0.7831, 0.2401, 0.561], ["O", 0.9533, 0.6572, 0.1759], ["Ba", 0.6789, 0.0826, 0.9617], ["O", 0.3319, 0.3873, 0.3842], ["O", 0.3191, 0.1949, 0.139], ["O", 0.2383, 0.8633, 0.4942], ["Sm", 0.9035, 0.683, 0.6313], ["Sm", 0.4252, 0.5368, 0.3299], ["O", 0.5209, 0.7685, 0.1183], ["Sm", 0.0921, 0.2122, 0.6318]]}, "run_times": ["r²SCAN and HSE06 on the channel's crystal in our DFT code (4 atoms): 11 s on 16 vCPUs (Intel Xeon).", "melt, quench and vibrations of the glass with PET-MAD, 6 runs (94 atoms): 1,193 to 1,741 s each on 4 vCPUs (AMD EPYC, Intel Xeon).", "r²SCAN relaxation of the glass in our DFT code, 6 runs (94 atoms): 226 to 768 s each on 16 vCPUs (AMD EPYC, Intel Xeon).", "levels of the glass in our DFT code, once with HSE06 and twice with dielectric-dependent PBE0, 6 runs (94 atoms): 288 to 806 s each on 16 vCPUs (AMD EPYC, Intel Xeon).", "melt and quench of the insulator on the channel with PET-MAD, 10 runs (271 atoms): 1,012 to 1,721 s each on 16 vCPUs (AMD EPYC).", "r²SCAN relaxation of the stack in our DFT code, 10 runs (361 atoms): 541 to 1,032 s each on 16 vCPUs (AMD EPYC)."]}